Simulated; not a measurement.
{"formula": "Tl4VBr7", "space_group": "C2/m", "property": "magnetic ordering temperature, exchange couplings and magnons", "method": {"name": "r²SCAN+U+rVV10 (U = 1 eV on V) fit to collinear orders' energies, with a classical Monte Carlo", "program": "The DFT code and UppASD 6.0.2", "known_error": "On oxides and fluorides with a U it was mostly too low, and came within a quarter of the measured ordering temperature for 7 of 9 in our first test but only 1 of 11 in a second, where it gave 0.1 to 2 times the measured one, and it was far too high for a ferromagnetic iodide."}, "notes": ["The couplings are from the energies of collinear orders, with the relaxed crystal held. 10 runs were made, in cells of up to 24 atoms. The k-meshes have 24 to 36 points.", "The Curie–Weiss temperature is much rougher than an ordering temperature, and can have the wrong sign where couplings compete.", "A coupling's neighbours are the number of such pairs that an atom of its first site has, on average.", "With the same couplings, quantum spins S would have mean-field and Curie–Weiss temperatures (S + 1)/S times as large as these classical ones.", "With a U the couplings and magnons may still be too strong. Classical spins order too low, which can hide that in the temperature.", "The values leave out spin–orbit coupling.", "The remaining notes are on the crystal's structure and ground state.", "In our tests on five chlorides and bromides, the gap in r²SCAN with a U was up to 1.5 eV too narrow.", "r²SCAN+U+rVV10 can choose the wrong magnetic order, or give one to a crystal that really has none."], "caution": "Some of these results are doubtful; see the notes after them.", "values": {"neel_temperature_K": 5.8, "mean_field_temperature_K": 38, "curie_weiss_temperature_K": -38, "model_keeps_the_order": true, "magnon_bandwidth_meV": 9.8, "fastest_magnon_speed_km_per_s": 7.6, "mean_spins_with_what_they_induce_μB": {"V": 2.0}, "chief_couplings": [{"pair": "V–V", "distance_Å": 5.21, "neighbours": 2, "spins": "opposed", "J_meV": -4.76}, {"pair": "V–V", "distance_Å": 7.41, "neighbours": 2, "spins": "opposed", "J_meV": -0.13}]}, "structure": {"cell": {"a": 20.586, "b": 5.215, "c": 7.407, "beta": 104.77}, "sites": [["Tl", "4i", 0.3178, 0, 0.7633], ["Tl", "4i", 0.4232, 0, 0.3575], ["V", "2a", 0, 0, 0], ["Br", "2b", 0, 0.5, 0], ["Br", "4i", 0.0669, 0, 0.3372], ["Br", "4i", 0.1099, 0, 0.9062], ["Br", "4i", 0.2749, 0, 0.3109]], "relaxed_in": "r²SCAN+U+rVV10 (U = 1 eV on V)", "starting_structure": "a calculated one from the Alexandria database"}, "ground_state": {"method": "r²SCAN+U+rVV10", "program": "dft", "energy_above_hull_meV_per_atom": 39, "magnetic_order": "antiferromagnetic"}, "notes_on_the_results": {"notes": ["They are fitted to E = −Σ J e·e over pairs of unit vectors, so a positive J favours parallel spins. There are 4 couplings, out to 10.6 Å, which take in those of longer bonds. Of the couplings, 2 are too small to tell from none, and taken as none. The fit misses the energies by 0.10 meV per spin, where those energies span 9.9 meV per spin.", "All of one atom's couplings add up to: V +9.78 meV. In such a sum each counts as positive where it favours this order. In the model, parallel spins lie 9.8 meV per spin above this order, with the structure held.", "In the model this order is stable against every small turn, so no spiral, canting or other order lies lower.", "In one direction its order has next to no stiffness, since its layers or chains are hardly coupled or since couplings cancel, and a lone layer or chain of such spins never quite orders. So the Monte Carlo's figure is only an estimate: the temperature at which the order spreads across the finite sample that was simulated, or across one of its layers. Whether and where the real crystal orders would depend on its anisotropy and on quantum fluctuations, which are left out.", "The magnons are from linear spin-wave theory without anisotropy. The long waves' speed in the slowest direction couldn't be settled."]}, "run_times": {"this_property": ["r²SCAN+U+rVV10 single point, 10 runs (24 atoms, spin-polarised): from 10 s (24 k-points) to 43 s (36 k-points) on 16 vCPUs, summing to 3.6 min.", "UppASD, classical Heisenberg Monte Carlo temperature scan with the model's ground state and spin waves (2 spins and 4 couplings per cell, supercells of some thousands of spins): 43 s on 16 vCPUs (AMD EPYC).", "Together these used 69 vCPU-minutes."]}}